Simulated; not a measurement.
{"formula": "RuP2", "space_group": "Pnnm", "property": "relaxed structure and ground state", "method": {"name": "vdW-DF-cx", "program": "VASP 6.6.1", "in_general": "The crystal is relaxed with density functional theory in VASP, a plane-wave PAW code, using vdW-DF-cx, a nonlocal van der Waals functional, with spin. DFT starts from a learned potential's guess (PET-MAD or PET-OMat) where that lies near the starting structure, and from the starting structure too where the guess goes far. A few collinear magnetic orders are tried wherever a moment survives, and the relaxation keeps the starting symmetry unless such an order lowers it. All this is at 0 K, for perfectly ordered crystals, without zero-point energy, spin–orbit coupling or a Hubbard U. VASP gives the energies, forces and stresses, and our own optimiser moves the atoms and the cell, with the stress corrected for the finite cutoff."}, "structure": {"cell": {"a": 5.12, "b": 5.889, "c": 2.873}, "sites": [["Ru", "2a", 0, 0, 0], ["P", "4g", 0.1623, 0.372, 0]], "relaxed_in": "vdW-DF-cx", "starting_structure": "a measured one from the Crystallography Open Database", "before_relaxation": {"space_group": "Pnnm", "cell": {"a": 5.117, "b": 5.892, "c": 2.871}, "sites": [["Ru", "2a", 0, 0, 0], ["P", "4g", 0.1617, 0.3727, 0]]}}, "values": {"volume_Å3_per_atom": 14.43, "density_g_per_cm3": 6.25, "formation_energy_eV_per_atom": -0.661, "band_gap_eV": 0.48, "least_direct_gap_eV": 0.97, "magnetic_order": "none"}, "measured": ["Measured at an unlisted temperature: a = 5.117 Å, b = 5.892 Å and c = 2.871 Å (Acta Chemica Scandinavica A 31, 253, 1977; COD 9009913). The relaxed volume is 0.1% larger. In the measured cell, the relaxed fractional coordinates put every atom within 0.01 Å of its measured place."], "notes_on_the_results": {"notes": ["Relaxed RuP₂: space group Pnnm, 6 atoms in the primitive cell, 14.43 Å³ per atom, 6.25 g/cm³", "Neighbours: Ru has 6 P (2 at 2.34 and 4 at 2.37 Å) and 2 Ru at 2.87 Å [RuP₆ octahedron, angles 75 to 105°]. P has 1 P at 2.24 Å and 3 Ru (1 at 2.34 and 2 at 2.37 Å).", "Formation energy: −0.661 eV per atom, from hcp Ru (space group P6_3/mmc) and black P (space group Cmce; measured enthalpies start from red P or else from white P, which lies higher).", "Magnetism: no moments survive from a start with parallel spins.", "Band gap (vdW-DF-cx): 0.48 eV, indirect, from the zone-boundary point k = (0, 0.5, 0.5) to a point near k = (0, 0, 0.22). The least direct gap is 0.97 eV, at a point near k = (0, 0.26, 0.24). Here k is in the reciprocal axes of the conventional cell."]}, "run_times": {"this_calculation": ["VASP, vdW-DF-cx single point, 3 runs (6 atoms): from 32 s (240 k-points) to 47 s (60 k-points, spin-polarised, light settings) on 16 vCPUs (AMD EPYC), summing to 1.9 min.", "The learned potential PET-OMat, finite-difference Hessian to precondition DFT's relaxation (6 atoms): 11 s on 4 vCPUs (AMD EPYC).", "VASP, vdW-DF-cx relaxation (6 atoms, 108 k-points, 4 steps): 99 s on 16 vCPUs (AMD EPYC).", "VASP, vdW-DF-cx single point with band energies (6 atoms, 240 k-points, bands at 308 k-points): 71 s on 16 vCPUs (AMD EPYC).", "Together these used 76 vCPU-minutes."]}}